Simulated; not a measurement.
{"formula": "CeAsS", "space_group": "Pnma", "property": "Bader charges", "method": {"name": "r²SCAN, with Bader's analysis of the density", "program": "our DFT code", "known_error": "In our tests on over 100 crystals, our DFT code's and VASP's mean charges of an element differed by 0.01 e in the median, and by about 0.3 e at most, in perchlorates, where our DFT code's match a calculation with all the electrons."}, "notes": ["A Bader charge is not an oxidation state: in a salt it's usually smaller, and in an alloy it also counts how the atoms share the space.", "Our own script averages the atoms' charges, and gives any maximum of the density on a bond between two like atoms of a non-metal or metalloid to those atoms.", "Electrons between the atoms, as in an electride, count as an atom's unless the density has a maximum there.", "The remaining notes are on the crystal's structure and ground state.", "r²SCAN leaves the 4f electron of trivalent Ce at the Fermi level, which can make an insulator a metal. A partly filled 4f shell has several states in r²SCAN, and a calculation can end in one that is up to 0.1 eV per atom above the lowest.", "r²SCAN can give a metal moments that are too large, or that the real one lacks, and can choose the wrong order."], "caution": "The crystal's structure or ground state is in some doubt; see the notes after the results.", "structure": {"cell": {"a": 17.456, "b": 3.956, "c": 4.002}, "sites": [["Ce", "4c", 0.146, 0.25, 0.2356], ["As", "4c", 0.0025, 0.25, 0.703], ["S", "4c", 0.3146, 0.25, 0.2351]], "relaxed_in": "r²SCAN", "starting_structure": "a calculated one from the Materials Project"}, "values": {"mean_charges_e": {"Ce": 1.79, "As": -0.52, "S": -1.26}, "mean_basin_volumes_Å3": {"Ce": 19.5, "As": 23.9, "S": 25.7}}, "ground_state": {"method": "r²SCAN", "program": "our DFT code", "energy_above_hull_meV_per_atom": 0, "magnetic_order": "antiferromagnetic", "kind_of_order_is_decided_in_this_method": false}, "notes_on_the_results": {"notes": ["The remaining notes are on the crystal's structure and ground state.", "The magnetic order is undecided, since the states that were compared may fill their orbitals differently."]}, "run_times": {"this_property": ["Our DFT code, r²SCAN single point with Bader charges (24 atoms, 180 k-points, spin-polarised): 4.8 min on 16 vCPUs (AMD EPYC)."]}}